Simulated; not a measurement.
{"formula": "ScPdBi", "space_group": "F-43m", "property": "lattice thermal conductivity", "of": {"temperature_K": 600}, "method": {"name": "the phonons' Boltzmann equation with three-phonon, four-phonon and isotope scattering, and wave-like tunnelling between branches, on forces from r²SCAN", "program": "The DFT code, phono3py 4.13 and FourPhonon 1.3, with our own scripts for the force constants", "known_error": "In our test of r²SCAN near 300 K on 44 crystals that are bonded in three dimensions, it lay typically 13% above single crystals' measured values and 50% above polycrystals', and one in ten was off by a factor of 2."}, "notes": ["The crystal is taken as perfectly ordered, and any mixing of its elements on one kind of site, as in a solid solution, would usually lower the conductivity, and greatly if their masses differ widely.", "The conductivity is a mean over directions, for the perfect lattice as it is at 0 K, whether or not that survives to this temperature.", "The force constants were fitted to the forces in 78 randomly displaced supercells, without the long-range forces of Born charges, for which the crystal's gap in r²SCAN is too narrow.", "The strongest bonds set the cubic forces' share, which says little of a loosely held atom.", "The carriers' medians are weighted by the heat that each mode carries, and that of the free path needn't be the product of the other two. These medians follow whichever modes still carry the heat, so more scattering can raise them.", "Branches are counted from the lowest at each wavevector.", "The phonons' mesh has 4,913 wavevectors, and a listed mode's share of the heat is that of all its equivalent wavevectors together. The modes nearest Γ also stand for the longer waves that the mesh misses, so their shares, and those of the lowest frequencies, depend on the mesh.", "Tunnelling between branches is in the conductivity, and is left out of the shares of the heat and of the medians.", "The grains' walls are taken to scatter every phonon.", "Wavevectors q are in the reciprocal axes of the conventional cell.", "The vibrations are calculated without spin–orbit coupling, which can shift them with such heavy atoms.", "The remaining notes are on the crystal's structure and ground state.", "The ground state's two gaps alone don't show whether spin–orbit coupling has inverted the bands.", "Without spin–orbit coupling, the gap in r²SCAN of a compound of Pb, Bi or Po can be far wider than the real one, as it is in PbTe and Bi₂Te₃."], "structure": {"cell": {"a": 6.469}, "sites": [["Sc", "4a", 0, 0, 0], ["Pd", "4c", 0.25, 0.25, 0.25], ["Bi", "4b", 0.5, 0.5, 0.5]], "relaxed_in": "r²SCAN", "starting_structure": "a calculated one from the Materials Project"}, "values": {"conductivity_W_per_m_K": 4.3, "isotopically_pure_conductivity_W_per_m_K": 4.3, "conductivity_in_100_nm_grains_W_per_m_K": 2.6, "frequency_below_which_heat_is_carried_in_100_nm_grains_cm-1": {"50%": 53, "90%": 93}, "percent_of_heat_by_the_lowest_three_branches_in_100_nm_grains": 92, "lattice_thermal_diffusivity_mm2_per_s": 2.3, "isochoric_heat_capacity_MJ_per_m3_K": 1.82, "heat_carriers": {"median_free_path_nm": 36, "median_speed_km_per_s": 2.0, "median_lifetime_ps": 16, "percent_of_heat_capacity_that_carries_half_the_heat": 1.2}, "frequency_below_which_heat_is_carried_cm-1": {"50%": 41, "90%": 83}, "percent_of_heat_by_frequency_cm-1": {"0 to 20": 14, "20 to 30": 19, "30 to 40": 11, "40 to 50": 15, "50 to 60": 11, "60 to 70": 11, "70 to 80": 7, "80 to 90": 4, "90 to 100": 3, "over 100": 5}, "percent_of_heat_by_branch": {"1": 27, "2": 30, "3": 38, "4": 1, "5": 0, "6": 1, "7 to 9": 3}, "modes_that_carry_the_most_heat": [{"branch": 3, "at": "q = (1/17, 1/17, 1/17)", "equivalent_wavevectors": 8, "frequency_cm-1": 22, "speed_km_per_s": 4.2, "lifetime_ps": 110, "percent_of_heat": 8.0}, {"branch": 3, "at": "q = (3/17, 1/17, 1/17)", "equivalent_wavevectors": 24, "frequency_cm-1": 41, "speed_km_per_s": 3.8, "lifetime_ps": 30, "percent_of_heat": 4.0}, {"branch": 1, "at": "q = (1/17, 1/17, 1/17)", "equivalent_wavevectors": 8, "frequency_cm-1": 11, "speed_km_per_s": 2.0, "lifetime_ps": 180, "percent_of_heat": 3.2}, {"branch": 2, "at": "q = (1/17, 1/17, 1/17)", "equivalent_wavevectors": 8, "frequency_cm-1": 11, "speed_km_per_s": 2.0, "lifetime_ps": 180, "percent_of_heat": 3.2}, {"branch": 3, "at": "q = (2/17, 0, 0)", "equivalent_wavevectors": 6, "frequency_cm-1": 24, "speed_km_per_s": 3.9, "lifetime_ps": 67, "percent_of_heat": 3.1}, {"branch": 1, "at": "q = (2/17, 0, 0)", "equivalent_wavevectors": 6, "frequency_cm-1": 14, "speed_km_per_s": 2.2, "lifetime_ps": 180, "percent_of_heat": 2.6}, {"branch": 2, "at": "q = (2/17, 0, 0)", "equivalent_wavevectors": 6, "frequency_cm-1": 14, "speed_km_per_s": 2.2, "lifetime_ps": 180, "percent_of_heat": 2.6}, {"branch": 3, "at": "q = (2/17, 2/17, 0)", "equivalent_wavevectors": 12, "frequency_cm-1": 35, "speed_km_per_s": 3.9, "lifetime_ps": 33, "percent_of_heat": 2.5}], "heat_capacity_weighted_anharmonic_linewidth_percent_of_frequency": 1.6, "cubic_forces_at_classical_thermal_displacements_percent_of_harmonic": 25, "four_phonon_percent_of_heat_carrying_phonons_scattering": 10, "tunnelling_percent_of_conductivity": 1}, "ground_state": {"method": "r²SCAN", "program": "dft", "energy_above_hull_meV_per_atom": 0, "magnetic_order": "none"}, "notes_on_the_results": {"notes": ["The conductivity would be 13% higher without four-phonon scattering, and 2% lower in the relaxation-time approximation.", "Our own correction for the longest sound waves, which phono3py's mesh samples poorly, gives 11% of the conductivity.", "By the fitted force constants, the lowest optical mode at Γ is 148 cm⁻¹, with 55% of its kinetic energy on Pd and 40% on Bi; and the lowest mode of the waves that double the cell, at L, is 63 cm⁻¹, moving the atoms mostly across the wavevector, with 60% of its kinetic energy on Bi and 36% on Pd. A mode can be low because its atoms are heavy, so these shares needn't show which atom is held most loosely.", "A separate calculation of its harmonic spectrum, by frozen waves, found no imaginary mode at its own wavevectors."]}, "run_times": {"this_property": ["Drawing of randomly displaced supercells: 1 s on 4 vCPUs (AMD EPYC).", "r²SCAN single point, 76 runs: from 12 s (24 atoms, 3×3×3 k-mesh) to 53 s (30 atoms, 80 k-points) on 16 vCPUs (AMD EPYC), summing to 28 min.", "r²SCAN single point, 6 runs (18 atoms, 36 k-points): 27 to 41 s each on 4 vCPUs (AMD EPYC), summing to 3.3 min.", "phono3py and FourPhonon, phonon Boltzmann transport with three-phonon scattering and randomly sampled four-phonon processes, after a fit of force constants to given forces (3 atoms, 4,913 three-phonon q-points): 80 s on 16 vCPUs (AMD EPYC).", "Together these used 8.0 vCPU-hours."]}}